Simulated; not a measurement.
{"formula": "Sr2YbSbO6", "space_group": "P2_1/c", "property": "orbital make-up of the electronic states", "method": {"name": "r²SCAN, with Löwdin's projections of the states", "program": "our DFT code", "known_error": "In our tests on 61 crystals, our DFT code and VASP agreed within 0.05 eV on a centre and 1 point on a share nine times in ten, but another choice of orbitals often changes a share by 10 to 60% of itself, and typically moves a centre by 0.1 eV, or by 0.3 for an early metal's d and 0.7 for a metal's p."}, "notes": ["Our DFT code projects the states on free atoms' orbitals, made orthogonal by Löwdin's method, and our own script averages over energy, so counts and shares are approximate.", "A shell's centre is the mean energy of the middle 80% of its filled states, over all its element's atoms, and its marks are the means around their 10% and 90% points. Its count includes its share of the bonds, so a formally empty shell has one too.", "What a shell has below the lowest energy that is counted, as in the 2s bands of N, O and F, is left out, so its count can be short.", "Energies are from the valence-band top, and states are counted down to −12 eV, or −17 for Sb 5s. A shell may have gaps between its marks, so its centre is a mean and needn't be a level. Weight in a distant band can pull a mark far out, and the centre too.", "The shares of the highest filled and the lowest empty state are means over any states that are degenerate with them. Those within 0.3 eV can differ, since a flatter band nearby can outweigh that state.", "The rest of the states lies in shells that aren't named, such as most elements' outer s, or in no orbital, as between the atoms. Most metals' empty p shells aren't projected on, so their neighbours' counts and shares take in part of that weight.", "The empty d shell of Sr is projected on for the shares, and not for the counts.", "The d shells of Sr and Yb are wide enough to take in part of the neighbours' states, so their weight in the filled states can be too high.", "These states are calculated without spin–orbit coupling, which would split Sb 5p and Yb 4f.", "The remaining notes are on the crystal's structure and ground state.", "r²SCAN binds trivalent Yb too weakly, by about 0.6 eV for each Yb atom beyond its usual error, and divalent YbCl₂ by 0.4, in our tests against measurement. It also puts Yb's filled 4f levels too high, which narrows the gap of a compound of divalent Yb or closes it.", "Beside the open 4f shell of trivalent Ce, Eu or Yb, the gap in r²SCAN usually opens at the 4f levels, and was 4 to 8 times too narrow in our tests on five oxides.", "With spin–orbit coupling a gap in r²SCAN is usually too narrow, so it needn't be nearer the real one than the gap without.", "r²SCAN can choose the wrong magnetic order, or give one to a crystal that really has none."], "caution": "The crystal's structure or ground state is in some doubt; see the notes after the results.", "values": {"filled_shells": {"Yb 5d": {"electrons_per_atom": 1.3, "centre_eV": -2.93, "lower_mark_eV": -4.8, "upper_mark_eV": -1.8}, "Yb 4f": {"electrons_per_atom": 13.0, "centre_eV": -1.33, "lower_mark_eV": -2.5, "upper_mark_eV": -0.3}, "Sb 5s": {"electrons_per_atom": 0.7, "centre_eV": -7.89, "lower_mark_eV": -8.1, "upper_mark_eV": -7.7}, "Sb 5p": {"electrons_per_atom": 1.1, "centre_eV": -4.71, "lower_mark_eV": -5.1, "upper_mark_eV": -4.0}, "O 2p": {"electrons_per_atom": 5.1, "centre_eV": -2.33, "lower_mark_eV": -4.9, "upper_mark_eV": -0.9}}, "shares_within_0.3_eV_of_the_valence_band_top_percent": {"Yb 4f": 82, "O 2p": 16, "the rest": 1}, "shares_within_0.3_eV_of_the_conduction_band_bottom_percent": {"Yb 4f": 92, "O 2p": 7, "the rest": 1}, "shares_of_the_highest_filled_state_percent": {"Yb 4f": 63, "O 2p": 35, "the rest": 1}, "shares_of_the_lowest_empty_state_percent": {"Yb 4f": 94, "O 2p": 4, "the rest": 1}, "other_spins_edge_below_the_valence_band_top_eV": 0.45, "other_spins_edge_above_the_conduction_band_bottom_eV": 2.97, "top_and_bottom_have_opposite_spins": false}, "structure": {"cell": {"a": 5.793, "b": 5.814, "c": 10.016, "beta": 125.12}, "sites": [["Sr", "4e", 0.2572, 0.0294, 0.7505], ["Yb", "2a", 0, 0, 0], ["Sb", "2d", 0.5, 0, 0.5], ["O", "4e", 0.1911, 0.0179, 0.2631], ["O", "4e", 0.2668, 0.7055, 0.0365], ["O", "4e", 0.3372, 0.2285, 0.0396]], "relaxed_in": "r²SCAN", "starting_structure": "a calculated one from the Materials Project"}, "ground_state": {"method": "r²SCAN", "program": "our DFT code", "energy_above_hull_meV_per_atom": 0, "magnetic_order": "ferromagnetic", "kind_of_order_is_decided_in_this_method": false}, "notes_on_the_results": {"notes": ["The remaining notes are on the crystal's structure and ground state.", "Learned potentials relaxed some other structures of this formula and put them higher, and DFT didn't calculate them, so one may still be lower.", "The magnetic order is undecided, since the lowest states are too close to rank with confidence."]}, "run_times": {"this_property": ["Our DFT code, r²SCAN single point with density of states, 2 runs (20 atoms, 100 k-points, 700-point k-mesh for the density of states, spin-polarised): 5.2 to 6.0 min each on 16 vCPUs (AMD EPYC).", "Of these, the runs added for the analysis of the shells (methods run: r²SCAN) used 84 vCPU-minutes.", "Of these, the runs added for the analysis of the band edges (methods run: r²SCAN) used 95 vCPU-minutes.", "A calculation may also rest on runs that weren't added for it."]}}